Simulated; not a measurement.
{"series": "Dopants on 1.39% of the Cd sites of wurtzite CdS (2.8×10²⁰ cm⁻³)", "what_changes": "the dopant", "about": "These values are gathered from the members' own records, and the series may have further members that aren't given here. A pair of members is compared in the methods that have both. The methods disagree on it if two put it in opposite orders, each by more than any stated margin, and it's otherwise too close to tell if one is within that margin. Signs are counted likewise. A percentage is null where the mean size is within the margin. Agreement between methods doesn't show that they're right.", "quantities": [{"quantity": "free electrons for each dopant, with holes negative", "methods_and_checks": ["Plane-wave PAW calculations in VASP 6.6.1 (our patched build) of ordered supercells with the undoped lattice, on r²SCAN's structures (with rVV10 in a layered host), with no spin–orbit coupling. Our own script unfolds their bands onto the host's."], "members": [{"member": "Al", "r²SCAN": 1.0, "TASK": 1.0, "LAK": 1.0}, {"member": "Ga", "r²SCAN": 1.0, "TASK": 1.0, "LAK": 1.0}, {"member": "In", "r²SCAN": 1.0, "TASK": 1.0, "LAK": 1.0}], "agreement": {"margin": 0.15, "all methods": {"on_each_member's_sign": {"agree": 3, "disagree": 0}, "on_each_pair's_order": {"agree": 0, "disagree": 0, "too_close_to_tell": 3}}, "TASK against r²SCAN": {"on_each_member's_sign": {"agree": 3, "disagree": 0}, "on_each_pair's_order": {"agree": 0, "disagree": 0, "too_close_to_tell": 3}, "mean_difference": 0.0, "mean_absolute_difference_as_percent_of_the_mean_size": 0.0, "mean_absolute_difference_in_changes_between_members_as_percent_of_their_mean_size": null}, "LAK against r²SCAN": {"on_each_member's_sign": {"agree": 3, "disagree": 0}, "on_each_pair's_order": {"agree": 0, "disagree": 0, "too_close_to_tell": 3}, "mean_difference": 0.0, "mean_absolute_difference_as_percent_of_the_mean_size": 0.0, "mean_absolute_difference_in_changes_between_members_as_percent_of_their_mean_size": null}}}, {"quantity": "the change in the gap between the host's band edges, at the undoped lattice, in eV", "methods_and_checks": ["Plane-wave PAW calculations in VASP 6.6.1 (our patched build) of ordered supercells with the undoped lattice, on r²SCAN's structures (with rVV10 in a layered host), with no spin–orbit coupling. Our own script unfolds their bands onto the host's. None of these functionals has the carriers' dynamical screening, which narrows a real doped crystal's gap, and only the hybrid has part of their exchange. The gap's narrowing by carriers missed our check: for Si in β-Ga₂O₃ and Zn in GaAs, HSE06 gave only about 12% of that inferred from measurements, and the meta-GGAs about 5%. For 11 isovalent dopants in tetrahedral hosts and In₂O₃, HSE06's change of gap, with the lattice free, always had the measured sign, and a median error of 0.02 eV, or 18% (15 to 34% in the meta-GGAs). It missed our check on the differences between one host's dopants. The array's shape matters. For 147 dopants in two shapes of cell, scaled to one concentration, r²SCAN's change of gap differed by a median of 0.012 eV (28% of it), and for one in ten by over 0.04 eV, or more than its own size. The edges are the host's own, at Γ and at Γ, and each is the mean of any states that the dopant splits, at one k-point of the cell. Its own states, a split-off one or another valley may lie further into the gap."], "members": [{"member": "Al", "r²SCAN": -0.005, "TASK": -0.019, "LAK": -0.004}, {"member": "Ga", "r²SCAN": -0.032, "TASK": -0.061, "LAK": -0.03}, {"member": "In", "r²SCAN": -0.037, "TASK": -0.069, "LAK": -0.034}], "agreement": {"margin": 0.01, "all methods": {"on_each_member's_sign": {"agree": 2, "disagree": 0, "too_close_to_tell": 1}, "on_each_pair's_order": {"agree": 2, "disagree": 0, "too_close_to_tell": 1}}, "TASK against r²SCAN": {"on_each_member's_sign": {"agree": 2, "disagree": 0, "too_close_to_tell": 1}, "on_each_pair's_order": {"agree": 2, "disagree": 0, "too_close_to_tell": 1}, "mean_difference": -0.025, "mean_absolute_difference_as_percent_of_the_mean_size": 101.4, "mean_absolute_difference_in_changes_between_members_as_percent_of_their_mean_size": 56.3}, "LAK against r²SCAN": {"on_each_member's_sign": {"agree": 2, "disagree": 0, "too_close_to_tell": 1}, "on_each_pair's_order": {"agree": 2, "disagree": 0, "too_close_to_tell": 1}, "mean_difference": 0.002, "mean_absolute_difference_as_percent_of_the_mean_size": 8.1, "mean_absolute_difference_in_changes_between_members_as_percent_of_their_mean_size": 6.2}}}, {"quantity": "the change in the gap once the lattice is free, in eV", "methods_and_checks": ["Plane-wave PAW calculations in VASP 6.6.1 (our patched build) of ordered supercells with the undoped lattice, on r²SCAN's structures (with rVV10 in a layered host), with no spin–orbit coupling. Our own script unfolds their bands onto the host's. None of these functionals has the carriers' dynamical screening, which narrows a real doped crystal's gap, and only the hybrid has part of their exchange. The gap's narrowing by carriers missed our check: for Si in β-Ga₂O₃ and Zn in GaAs, HSE06 gave only about 12% of that inferred from measurements, and the meta-GGAs about 5%. For 11 isovalent dopants in tetrahedral hosts and In₂O₃, HSE06's change of gap, with the lattice free, always had the measured sign, and a median error of 0.02 eV, or 18% (15 to 34% in the meta-GGAs). It missed our check on the differences between one host's dopants. The array's shape matters. For 147 dopants in two shapes of cell, scaled to one concentration, r²SCAN's change of gap differed by a median of 0.012 eV (28% of it), and for one in ten by over 0.04 eV, or more than its own size. The edges are the host's own, at Γ and at Γ, and each is the mean of any states that the dopant splits, at one k-point of the cell. Its own states, a split-off one or another valley may lie further into the gap. To that is added the undoped host's change of gap, in r²SCAN, under the strain that would free the doped cell."], "members": [{"member": "Al", "r²SCAN": -0.004, "TASK": -0.019, "LAK": -0.003}, {"member": "Ga", "r²SCAN": -0.033, "TASK": -0.061, "LAK": -0.031}, {"member": "In", "r²SCAN": -0.045, "TASK": -0.078, "LAK": -0.042}], "agreement": {"margin": 0.01, "all methods": {"on_each_member's_sign": {"agree": 2, "disagree": 0, "too_close_to_tell": 1}, "on_each_pair's_order": {"agree": 3, "disagree": 0}}, "TASK against r²SCAN": {"on_each_member's_sign": {"agree": 2, "disagree": 0, "too_close_to_tell": 1}, "on_each_pair's_order": {"agree": 3, "disagree": 0}, "mean_difference": -0.0253, "mean_absolute_difference_as_percent_of_the_mean_size": 92.7, "mean_absolute_difference_in_changes_between_members_as_percent_of_their_mean_size": 43.9}, "LAK against r²SCAN": {"on_each_member's_sign": {"agree": 2, "disagree": 0, "too_close_to_tell": 1}, "on_each_pair's_order": {"agree": 3, "disagree": 0}, "mean_difference": 0.002, "mean_absolute_difference_as_percent_of_the_mean_size": 7.3, "mean_absolute_difference_in_changes_between_members_as_percent_of_their_mean_size": 4.9}}}, {"quantity": "the Fermi level's depth into the conduction band, in eV", "methods_and_checks": ["Plane-wave PAW calculations in VASP 6.6.1 (our patched build) of ordered supercells with the undoped lattice, on r²SCAN's structures (with rVV10 in a layered host), with no spin–orbit coupling. Our own script unfolds their bands onto the host's. The rise of the absorption edge, or of the Fermi level over the valence edge, missed our check: for 10 donors in oxides and GaN, HSE06's was always above the measured one, by a median of 0.24 eV, or 82%, and the meta-GGAs' by 0.23 to 0.29 eV. It had the right order in 39 of the 41 pairs of one lab's samples that differ by over 0.05 eV. Between two shapes of cell, for 120 donors and acceptors in r²SCAN, the dopant's effect on the Fermi level differed by a median of 0.006 eV (2% of its depth), and for one in ten by over 0.04 eV (9%). Its effect on the mass differed by under 4% of the mass for nine in ten."], "members": [{"member": "Al", "r²SCAN": 0.674, "TASK": 0.568, "LAK": 0.621}, {"member": "Ga", "r²SCAN": 0.673, "TASK": 0.555, "LAK": 0.619}, {"member": "In", "r²SCAN": 0.663, "TASK": 0.524, "LAK": 0.609}], "agreement": {"margin": 0.03, "all methods": {"on_each_member's_sign": {"agree": 3, "disagree": 0}, "on_each_pair's_order": {"agree": 0, "disagree": 0, "too_close_to_tell": 3}}, "TASK against r²SCAN": {"on_each_member's_sign": {"agree": 3, "disagree": 0}, "on_each_pair's_order": {"agree": 0, "disagree": 0, "too_close_to_tell": 3}, "mean_difference": -0.121, "mean_absolute_difference_as_percent_of_the_mean_size": 18.1, "mean_absolute_difference_in_changes_between_members_as_percent_of_their_mean_size": null}, "LAK against r²SCAN": {"on_each_member's_sign": {"agree": 3, "disagree": 0}, "on_each_pair's_order": {"agree": 0, "disagree": 0, "too_close_to_tell": 3}, "mean_difference": -0.0537, "mean_absolute_difference_as_percent_of_the_mean_size": 8.0, "mean_absolute_difference_in_changes_between_members_as_percent_of_their_mean_size": null}}}, {"quantity": "the electrons' optical mass, in free electron masses", "methods_and_checks": ["Plane-wave PAW calculations in VASP 6.6.1 (our patched build) of ordered supercells with the undoped lattice, on r²SCAN's structures (with rVV10 in a layered host), with no spin–orbit coupling. Our own script unfolds their bands onto the host's. The masses missed our check against measured plasma energies: for 10 pairs of host and dopant, HSE06's median error was 32%, and the meta-GGAs' 19 to 34%. In HSE06, Mo in In₂O₃ got no mass, and counts as a miss. P in Ge was within 1%, Sn in In₂O₃ about 10% too light, C in GaAs 45% too heavy, and Nb in SrTiO₃ 65% too light. Two labs' masses for Al in ZnO themselves differ by a factor of 1.8. Between two shapes of cell, for 120 donors and acceptors in r²SCAN, the dopant's effect on the Fermi level differed by a median of 0.006 eV (2% of its depth), and for one in ten by over 0.04 eV (9%). Its effect on the mass differed by under 4% of the mass for nine in ten."], "members": [{"member": "Al", "r²SCAN": 0.305, "TASK": 0.332, "LAK": 0.317}, {"member": "Ga", "r²SCAN": 0.306, "TASK": 0.342, "LAK": 0.318}, {"member": "In", "r²SCAN": 0.312, "TASK": 0.372, "LAK": 0.325}], "agreement": {"margin": 0.02, "all methods": {"on_each_member's_sign": {"agree": 3, "disagree": 0}, "on_each_pair's_order": {"agree": 0, "disagree": 0, "too_close_to_tell": 3}}, "TASK against r²SCAN": {"on_each_member's_sign": {"agree": 3, "disagree": 0}, "on_each_pair's_order": {"agree": 0, "disagree": 0, "too_close_to_tell": 3}, "mean_difference": 0.041, "mean_absolute_difference_as_percent_of_the_mean_size": 13.3, "mean_absolute_difference_in_changes_between_members_as_percent_of_their_mean_size": null}, "LAK against r²SCAN": {"on_each_member's_sign": {"agree": 3, "disagree": 0}, "on_each_pair's_order": {"agree": 0, "disagree": 0, "too_close_to_tell": 3}, "mean_difference": 0.0123, "mean_absolute_difference_as_percent_of_the_mean_size": 4.0, "mean_absolute_difference_in_changes_between_members_as_percent_of_their_mean_size": null}}}, {"quantity": "the electrons' optical mass over that of the undoped host's rigid bands with as many, less one, in %", "methods_and_checks": ["Plane-wave PAW calculations in VASP 6.6.1 (our patched build) of ordered supercells with the undoped lattice, on r²SCAN's structures (with rVV10 in a layered host), with no spin–orbit coupling. Our own script unfolds their bands onto the host's. Between two shapes of cell, for 120 donors and acceptors in r²SCAN, the dopant's effect on the Fermi level differed by a median of 0.006 eV (2% of its depth), and for one in ten by over 0.04 eV (9%). Its effect on the mass differed by under 4% of the mass for nine in ten."], "members": [{"member": "Al", "r²SCAN": 0.0, "TASK": 0.0, "LAK": 0.0}, {"member": "Ga", "r²SCAN": 1.0, "TASK": 3.0, "LAK": 1.0}, {"member": "In", "r²SCAN": 3.0, "TASK": 13.0, "LAK": 3.0}], "agreement": {"margin": 8.0, "all methods": {"on_each_member's_sign": {"agree": 0, "disagree": 0, "too_close_to_tell": 3}, "on_each_pair's_order": {"agree": 0, "disagree": 0, "too_close_to_tell": 3}}, "TASK against r²SCAN": {"on_each_member's_sign": {"agree": 0, "disagree": 0, "too_close_to_tell": 3}, "on_each_pair's_order": {"agree": 0, "disagree": 0, "too_close_to_tell": 3}, "mean_difference": 4.0, "mean_absolute_difference_as_percent_of_the_mean_size": null, "mean_absolute_difference_in_changes_between_members_as_percent_of_their_mean_size": null}, "LAK against r²SCAN": {"on_each_member's_sign": {"agree": 0, "disagree": 0, "too_close_to_tell": 3}, "on_each_pair's_order": {"agree": 0, "disagree": 0, "too_close_to_tell": 3}, "mean_difference": 0.0, "mean_absolute_difference_as_percent_of_the_mean_size": null, "mean_absolute_difference_in_changes_between_members_as_percent_of_their_mean_size": null}}}, {"quantity": "the rise of the vertical absorption edge with electrons, at the undoped lattice, in eV", "methods_and_checks": ["Plane-wave PAW calculations in VASP 6.6.1 (our patched build) of ordered supercells with the undoped lattice, on r²SCAN's structures (with rVV10 in a layered host), with no spin–orbit coupling. Our own script unfolds their bands onto the host's. None of these functionals has the carriers' dynamical screening, which narrows a real doped crystal's gap, and only the hybrid has part of their exchange. The rise of the absorption edge, or of the Fermi level over the valence edge, missed our check: for 10 donors in oxides and GaN, HSE06's was always above the measured one, by a median of 0.24 eV, or 82%, and the meta-GGAs' by 0.23 to 0.29 eV. It had the right order in 39 of the 41 pairs of one lab's samples that differ by over 0.05 eV."], "members": [{"member": "Al", "r²SCAN": 0.757, "TASK": 0.637, "LAK": 0.703}, {"member": "Ga", "r²SCAN": 0.729, "TASK": 0.583, "LAK": 0.674}, {"member": "In", "r²SCAN": 0.715, "TASK": 0.543, "LAK": 0.661}], "agreement": {"margin": 0.03, "all methods": {"on_each_member's_sign": {"agree": 3, "disagree": 0}, "on_each_pair's_order": {"agree": 1, "disagree": 0, "too_close_to_tell": 2}}, "TASK against r²SCAN": {"on_each_member's_sign": {"agree": 3, "disagree": 0}, "on_each_pair's_order": {"agree": 1, "disagree": 0, "too_close_to_tell": 2}, "mean_difference": -0.146, "mean_absolute_difference_as_percent_of_the_mean_size": 19.9, "mean_absolute_difference_in_changes_between_members_as_percent_of_their_mean_size": null}, "LAK against r²SCAN": {"on_each_member's_sign": {"agree": 3, "disagree": 0}, "on_each_pair's_order": {"agree": 1, "disagree": 0, "too_close_to_tell": 2}, "mean_difference": -0.0543, "mean_absolute_difference_as_percent_of_the_mean_size": 7.4, "mean_absolute_difference_in_changes_between_members_as_percent_of_their_mean_size": null}}}, {"quantity": "the lattice's mean linear strain over the dopants' density, in Å³", "methods_and_checks": ["r²SCAN in VASP 6.6.1 (our patched build): the stress of an ordered supercell, relaxed at the undoped lattice, over the host's stiffness. Against measured lattices, for 17 dopants in Si, Ge, diamond, GaAs, GaSb and two oxides, the median error in the strain over the dopants' density was 0.25 Å³, or 9%, with every sign right, which passed our check. In those oxides, Nb's in SrTiO₃ was 1% too large, and Sn's in In₂O₃ 37% too small. It has no layered host."], "members": [{"member": "Al", "r²SCAN": -1.33}, {"member": "Ga", "r²SCAN": -0.82}, {"member": "In", "r²SCAN": 3.13}]}, {"quantity": "the scattering potential for electrons, in eV Å³", "methods_and_checks": ["Plane-wave PAW calculations in VASP 6.6.1 (our patched build) of ordered supercells with the undoped lattice, on r²SCAN's structures (with rVV10 in a layered host), with no spin–orbit coupling. Our own script unfolds their bands onto the host's. The array folds host states near the conduction edge onto each other, and the dopant's self-consistent potential mixes them. The scattering potential is the root-mean-square matrix element between those that first become nearly level, about 0.46 eV from the edge and 0.31 Å⁻¹ apart, times the cell's volume. Where a second band is nearly level at the same wavevector, the mean includes the element with it too, which may be zero by symmetry. In the Born approximation the rate of scattering between them goes as its square. It isn't a mobility, and says nothing of scattering between other states. It's left out where the dopant mixes them strongly with further levels. It hasn't been checked against measurements."], "members": [{"member": "Al", "r²SCAN": 110.0, "TASK": 130.0, "LAK": 120.0}, {"member": "Ga", "r²SCAN": 190.0, "TASK": 270.0, "LAK": 210.0}, {"member": "In", "r²SCAN": 220.0, "TASK": 320.0, "LAK": 240.0}], "agreement": {"margin": 10.0, "all methods": {"on_each_member's_sign": {"agree": 3, "disagree": 0}, "on_each_pair's_order": {"agree": 3, "disagree": 0}}, "TASK against r²SCAN": {"on_each_member's_sign": {"agree": 3, "disagree": 0}, "on_each_pair's_order": {"agree": 3, "disagree": 0}, "mean_difference": 66.7, "mean_absolute_difference_as_percent_of_the_mean_size": 38.5, "mean_absolute_difference_in_changes_between_members_as_percent_of_their_mean_size": 72.7}, "LAK against r²SCAN": {"on_each_member's_sign": {"agree": 3, "disagree": 0}, "on_each_pair's_order": {"agree": 3, "disagree": 0}, "mean_difference": 16.7, "mean_absolute_difference_as_percent_of_the_mean_size": 9.6, "mean_absolute_difference_in_changes_between_members_as_percent_of_their_mean_size": 9.1}}}]}